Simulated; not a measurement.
{"formula": "InF4", "space_group": "C2/m", "property": "effective masses", "method": {"name": "r²SCAN+rVV10 without spin–orbit coupling or phonons, as the bare bands' conductivity masses, averaged over each edge's carriers at 300 K", "program": "The DFT code and BoltzTraP2 26.3.1"}, "notes": ["The layers lie in the ab plane.", "A carrier's mass is the harmonic mean over directions.", "The distance to the next band is the least at one k-point, among the states within 0.1 eV of the edge.", "A density-of-states mass gives the effective density of states at 300 K, and can lie under the conductivity mass where a band isn't parabolic.", "Values are capped at 50 mₑ. A heavier mass is only rough, and the interpolation's noise can make it far too light.", "Coordinates of k are in the reciprocal axes of the conventional cell.", "The remaining notes are on the crystal's structure and ground state.", "The gap of a halide in r²SCAN+rVV10 is typically 25 to 35% too narrow, by our tests."], "caution": "Some of these results are doubtful; see the notes after them.", "structure": {"cell": {"a": 5.741, "b": 10.033, "c": 5.496, "beta": 99.31}, "sites": [["In", "4g", 0, 0.1667, 0], ["F", "4i", 0.0824, 0, 0.7996], ["F", "4i", 0.3978, 0, 0.5551], ["F", "8j", 0.1675, 0.2995, 0.7914]], "relaxed_in": "r²SCAN+rVV10", "starting_structure": "a calculated one from the Open Quantum Materials Database"}, "values": {"electron_mass_mₑ": 4.2, "electron_masses_by_direction_mₑ": {"along [10−1]": 2.0, "along b": 6.4, "at 3° from [101]": 13}, "electron_mass_within_layers_mₑ": 4.2, "electron_density_of_states_mass_mₑ": 6.3, "effective_density_of_conduction_states_at_300_K_per_cm3": 4e+20, "conduction_bottom_at": "near k = (0.21, 0, −0.18)", "distance_to_the_next_conduction_band_eV": 0.36, "hole_mass_mₑ": "over 50", "hole_masses_by_direction_mₑ": {"along a": 30, "normal to the ab plane": "over 50", "along b": "over 50"}, "hole_mass_within_layers_mₑ": "over 50", "hole_density_of_states_mass_mₑ": 42, "effective_density_of_valence_states_at_300_K_per_cm3": 6.9e+21, "valence_top_at": "Γ", "distance_to_the_next_valence_band_eV": 0.0}, "ground_state": {"method": "r²SCAN+rVV10", "program": "dft", "energy_above_hull_meV_per_atom": 114, "magnetic_order": "none"}, "notes_on_the_results": {"notes": ["Holes, whose edge lies at Γ: 30.1 mₑ along a, 200 normal to the ab plane and 210 along b, with a harmonic mean of 70. Within the layers the mass runs from 30.1 mₑ along a to 210 along b, with a harmonic mean of 53, or 37.6 with the heavier counted as 50. Their density-of-states mass, with all bands and valleys, is 42.4 mₑ. Two bands meet at the edge, to within 5 meV.", "HSE06 puts the conduction bottom at Γ, so the electrons' masses may differ from these."], "on_the_method": {"known_error": "We have no test on bands as narrow as its electrons' and holes', whose masses depend strongly on the functional, and whose real carriers often hop as small polarons."}}, "run_times": {"this_property": ["r²SCAN+rVV10 single point with band energies, 4 runs (10 atoms, 64 k-points): from 7 s (bands at 107 k-points) to 12 s (bands at 320 k-points) on 16 vCPUs (AMD EPYC), summing to 36 s.", "r²SCAN+rVV10 single point with band energies, 2 runs (10 atoms, 64 k-points): 6 s (bands at 1 k-point) and 8 s (bands at 32 k-points) on 4 vCPUs (AMD EPYC).", "BoltzTraP2, band interpolation and Boltzmann transport (10 atoms, 4 bands, 402 irreducible k-points): 6 s on 4 vCPUs (AMD EPYC).", "Together these used 11 vCPU-minutes."]}}